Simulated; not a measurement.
{"formula": "ZrCuSiP", "space_group": "P4/nmm", "property": "dilute substitutional solute", "of": {"solute": "Sr"}, "method": {"name": "r²SCAN supercell, relaxed in a fixed cell and corrected for its strain", "program": "our DFT code", "known_error": "In pure non-magnetic metals, plain r²SCAN missed 22 measured heats of solution by 0.13 eV on average and up to 0.5, 32 changes of volume by 0.6 Å³ and up to 3.8, with transition metals' the worst, and 18 bindings with a vacancy by 0.07 eV and up to 0.2, and all three heats at saturation were 0.3 to 0.7 eV too high; no compound was checked."}, "notes": ["One atom of Sr took the place of one of Zr or Cu or Si or P in a supercell of 64 atoms that repeats every 10.1 Å, and the atoms were relaxed in the fixed cell. Each of four unlike sites was calculated."], "structure": {"origin_choice": 2, "cell": {"a": 3.578, "c": 9.511}, "sites": [["Zr", "2c", 0.25, 0.25, 0.2713], ["Cu", "2a", 0.75, 0.25, 0], ["Si", "2b", 0.75, 0.25, 0.5], ["P", "2c", 0.25, 0.25, 0.831]], "relaxed_in": "r²SCAN", "starting_structure": "a calculated one from the Materials Project"}, "values": {"replaces": "Zr", "heat_of_solution_from_its_element_eV": -0.02, "chemical_potential_of_the_replaced_atom_for_that_heat_from_its_element_eV": -2.56, "heat_of_solution_at_saturation_eV": 2.47, "change_of_volume_Å3_per_solute_atom": 13.5}, "ground_state": {"method": "r²SCAN", "program": "our DFT code", "energy_above_hull_meV_per_atom": 18, "magnetic_order": "none"}, "repeats": [{"of": "a solute", "report": ["Sr as a solute, by VASP in r²SCAN, with the atoms where our DFT code left them, and our DFT code's values in brackets: its heat of solution is −0.04 eV (−0.02), its heat at saturation is 2.45 eV (2.47) and it changes the volume by 13.2 Å³ (13.5).", "Only the sites that gave those values were repeated. The repeat keeps the first calculation's atoms and supercell, so it doesn't show whether a lower form was missed, or test the supercell's size. It takes the first calculation's corrections for finer k-points and for the cell's swelling, its bulk modulus, and its chemical potentials as counted from the elements."], "run_times": {"this_calculation": ["Our DFT code, r²SCAN single point (8 atoms, 128 k-points): 4 s on 4 vCPUs (AMD EPYC)."]}}], "notes_on_the_results": {"notes": ["Its heat of solution on Zr is −0.02 eV, counted from fcc Sr (space group Fm-3m, ferromagnetic in r²SCAN, unlike the real metal; the moments lower that metal by about 8 meV per Sr atom). That is for the growth of the host that favours the solute most, with a chemical potential, counted from the element at 0 K, of −2.56 eV for Zr, in equilibrium with elemental Si, solid Cu₄Si from our own calculations, solid ZrP from the Materials Project and solid ZrCu₂P₂ from the Materials Project. The heat would be 3.97 eV on Cu, 4.88 eV on Si and 5.43 eV on P, in the growth that favours each. So those differences needn't be site preferences. The Sr prefers the site of Zr to that of Cu by 3.99 eV where the host is grown poorest in Zr or Cu or Si, and the site of Zr to that of Cu by 3.74 eV where it is poorest in P. At saturation the heat on Zr is 2.47 eV, with chemical potentials, counted from the elements at 0 K, of −2.49 eV for Sr and −2.56 eV for Zr, in equilibrium with elemental Si, solid Cu₄Si from our own calculations, solid ZrP from the Materials Project, solid ZrCu₂P₂ from the Materials Project and solid SrCu₉Si₄ from the Materials Project. That heat depends on how stable solid Cu₄Si really is, for which only a predicted structure was used. The higher the heat at saturation, the less dissolves.", "With the Sr on Zr, relaxing moves the nearest atoms: 4 P by 0.12 Å outwards; 4 Si by 0.06 Å outwards; 4 Cu by 0.03 Å outwards. The Sr ends 0.11 Å off the site, and as nearest neighbours has 4 P at 2.80 Å, 4 Si at 2.96 Å and 4 Cu at 3.09 Å. By the cell's stress and the host's bulk modulus, each atom of Sr would swell the crystal by 13.5 Å³, or 89% of a mean atom's volume. For the fixed cell's strain, 0.06 eV has been taken off its energy there. For a large misfit, larger cells changed the heats by up to 0.2 eV in our three tests, and may change them by more. This state has no moments, and no run started with one on the solute.", "On Cu the Sr would change the volume by +24.7 Å³, and has 4 P at 2.66 Å and 4 Cu at 2.71 Å. On Si it would change the volume by +19.2 Å³, and has 4 Si at 2.74 Å and 4 Zr at 3.01 Å. On P it would change the volume by +15.4 Å³, ends 0.67 Å off the site, and has 4 Zr at 2.80 Å, 4 Cu at 2.94 Å and 4 Si at 3.08 Å.", "No site between the atoms was calculated. Each cell was relaxed again after the Sr had been pushed 0.3 Å off its place, so that no symmetry could hold it. That gained no more than 0.02 eV. A lower form may still have been missed. Zero-point motion and the entropy of vibrations are left out."]}, "run_times": {"this_property": ["Our DFT code, r²SCAN single point, 3 runs (8 atoms, 1,176 k-points): 15 to 17 s each on 4 vCPUs (AMD EPYC), summing to 47 s.", "Our DFT code, r²SCAN single point, 8 runs (64 atoms): from 28 s (16 k-points, spin-polarised) to 92 s (147 k-points) on 16 vCPUs (AMD EPYC), summing to 6.9 min.", "Our DFT code, r²SCAN relaxation in a fixed cell, 12 runs (64 atoms, 16 k-points): from 18 s (4 steps) to 66 s (9 steps) on 16 vCPUs (AMD EPYC), summing to 6.7 min.", "Its runs, timed or not, include those on the perfect crystal, but not any shared ones behind its elements' energies and its competing phases."]}}